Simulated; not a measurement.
{"formula": "C14H13N3O4S", "space_group": "P-1", "property": "orbital make-up of the electronic states", "method": {"name": "r²SCAN+rVV10, with Löwdin's projections of the states", "program": "our DFT code", "known_error": "In our tests on 61 crystals, our DFT code and VASP agreed within 0.05 eV on a centre and 1 point on a share nine times in ten, but another choice of orbitals often changes a share by 10 to 60% of itself, and typically moves a centre by 0.1 eV, or by 0.3 for an early metal's d and 0.7 for a metal's p."}, "notes": ["Our DFT code projects the states on free atoms' orbitals, made orthogonal by Löwdin's method, and our own script averages over energy, so counts and shares are approximate.", "A shell's centre is the mean energy of the middle 80% of its filled states, over all its element's atoms, and its marks are the means around their 10% and 90% points. Its count includes its share of the bonds, so a formally empty shell has one too.", "Energies are from the valence-band top, and states are counted down to −12 eV. A shell may have gaps between its marks, so its centre is a mean and needn't be a level. Weight in a distant band can pull a mark far out, and the centre too.", "The shares of the highest filled and the lowest empty state are means over any states that are degenerate with them. Those within 0.3 eV can differ, since a flatter band nearby can outweigh that state.", "The rest of the states lies in shells that aren't named, such as most elements' outer s, or in no orbital, as between the atoms."], "caution": "Some of these results are doubtful; see the notes after them.", "values": {"filled_shells": {"C 2p": {"electrons_per_atom": 2.8, "centre_eV": -4.76, "lower_mark_eV": -9.4, "upper_mark_eV": -1.2}, "H 1s": {"electrons_per_atom": 0.7, "centre_eV": -5.77, "lower_mark_eV": -10.2, "upper_mark_eV": -2.9}, "O 2p": {"electrons_per_atom": 4.6, "centre_eV": -3.75, "lower_mark_eV": -8.2, "upper_mark_eV": -1.8}, "N 2p": {"electrons_per_atom": 3.0, "centre_eV": -5.77, "lower_mark_eV": -10.2, "upper_mark_eV": -0.9}, "S 3p": {"electrons_per_atom": 1.5, "centre_eV": -7.35, "lower_mark_eV": -10.1, "upper_mark_eV": -4.2}}, "shares_within_0.3_eV_of_the_valence_band_top_percent": {"C 2p": 54, "N 2p": 39, "O 2p": 4, "H 1s": 1, "the rest": 2}, "shares_within_0.3_eV_of_the_conduction_band_bottom_percent": {"O 2p": 40, "N 2p": 32, "C 2p": 25, "the rest": 3}, "shares_of_the_highest_filled_state_percent": {"C 2p": 54, "N 2p": 40, "O 2p": 3, "H 1s": 1, "the rest": 2}, "shares_of_the_lowest_empty_state_percent": {"O 2p": 39, "N 2p": 29, "C 2p": 28, "the rest": 3}}, "structure": {"cell": {"a": 5.517, "b": 10.315, "c": 11.818, "alpha": 94.71, "beta": 93.8, "gamma": 98.72}, "sites": [["C", "2i", 0.0021, 0.3185, 0.0457], ["C", "2i", 0.0623, 0.8565, 0.8335], ["C", "2i", 0.1287, 0.7418, 0.8715], ["C", "2i", 0.1317, 0.0887, 0.1226], ["C", "2i", 0.2009, 0.2679, 0.0017], ["C", "2i", 0.247, 0.4245, 0.5707], ["C", "2i", 0.2619, 0.1517, 0.0409], ["C", "2i", 0.2638, 0.1919, 0.5089], ["C", "2i", 0.3413, 0.3356, 0.9136], ["C", "2i", 0.3395, 0.545, 0.6294], ["C", "2i", 0.3225, 0.5466, 0.2889], ["C", "2i", 0.3684, 0.3147, 0.5759], ["C", "2i", 0.4171, 0.6675, 0.3493], ["C", "2i", 0.4407, 0.4392, 0.3014], ["H", "2i", 0.052, 0.5935, 0.9858], ["H", "2i", 0.0885, -0.0036, 0.3792], ["H", "2i", 0.0771, 0.4113, 0.5168], ["H", "2i", 0.1799, -0.0016, 0.1522], ["H", "2i", 0.1554, 0.5388, 0.2338], ["H", "2i", 0.2812, 0.7014, 0.837], ["H", "2i", 0.2442, 0.6287, 0.6211], ["H", "2i", 0.248, 0.3042, 0.8292], ["H", "2i", 0.3432, 0.1037, 0.5207], ["H", "2i", 0.3541, 0.4425, 0.9276], ["H", "2i", 0.4136, 0.1105, 0.0061], ["H", "2i", 0.3638, 0.3437, 0.258], ["H", "2i", 0.5261, 0.3104, 0.912], ["O", "2i", 0.1674, 0.7706, 0.2349], ["O", "2i", 0.2923, 0.0713, 0.7608], ["O", "2i", 0.2927, 0.8668, 0.4025], ["O", "2i", 0.4029, 0.8542, 0.6922], ["N", "2i", 0.0165, 0.929, 0.6175], ["N", "2i", 0.0781, 0.1906, 0.4368], ["N", "2i", 0.284, 0.7754, 0.3274], ["S", "2i", 0.2226, 0.9328, 0.7269]], "relaxed_in": "r²SCAN+rVV10", "starting_structure": "a measured one from the Crystallography Open Database"}, "ground_state": {"method": "r²SCAN+rVV10", "program": "our DFT code", "energy_above_hull_meV_per_atom": 359, "magnetic_order": "none"}, "notes_on_the_results": {"notes": ["What a shell has below the lowest energy that is counted, as in the 2s bands of N, O and F, is left out, so its count can be short. That limit may run through a band here, so the marks and centres of H 1s, N 2p and S 3p may depend on it.", "The remaining notes are on the crystal's structure and ground state.", "Its volume ends 8% smaller than in the measured structure from which it began. The calculation leaves out thermal and zero-point expansion.", "In our tests on crystals of molecules, so narrow a gap in r²SCAN+rVV10 was typically 25 to 40% narrower than HSE06's, which may itself be too narrow."]}, "run_times": {"this_property": ["Our DFT code, r²SCAN+rVV10 single point with density of states (70 atoms, 45 k-points, 300-point k-mesh for the density of states): 5.5 min on 16 vCPUs (Intel Xeon)."]}}